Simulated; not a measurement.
{"formula": "V2P4S13", "space_group": "P-1", "property": "magnetic ordering temperature, exchange couplings and magnons", "method": {"name": "r²SCAN+rVV10 fit to collinear orders' energies, with a classical Monte Carlo", "program": "The DFT code and UppASD 6.0.2", "known_error": "On insulators in our tests, it came within a quarter of the measured ordering temperature for 8 of 17, and was mostly too high."}, "notes": ["The couplings are from the energies of collinear orders, with the relaxed crystal held. 12 runs were made, in cells of up to 76 atoms. The k-meshes have 12 to 36 points.", "The Curie–Weiss temperature is much rougher than an ordering temperature, and can have the wrong sign where couplings compete.", "A coupling's neighbours are the number of such pairs that an atom of its first site has, on average.", "With the same couplings, quantum spins S would have mean-field and Curie–Weiss temperatures (S + 1)/S times as large as these classical ones.", "An element's sites are numbered as they come in the structure.", "The remaining notes are on the crystal's structure and ground state.", "Without a U, the gap in r²SCAN+rVV10 of a compound with moments on an open d shell can be several times too narrow.", "r²SCAN+rVV10 can choose the wrong magnetic order, or give one to a crystal that really has none."], "caution": "Some of these results are doubtful; see the notes after them.", "structure": {"cell": {"a": 9.112, "b": 9.717, "c": 11.637, "alpha": 72.34, "beta": 69.34, "gamma": 69.78}, "sites": [["V", "2i", 0.1021, 0.0034, 0.1122], ["V", "2i", 0.3953, 0.4976, 0.3889], ["P", "2i", 0.0027, 0.257, 0.8937], ["P", "2i", 0.2594, 0.4286, 0.2228], ["P", "2i", 0.2761, 0.0659, 0.2523], ["P", "2i", 0.3744, 0.7677, 0.4789], ["S", "2i", 0.0263, 0.1788, 0.7432], ["S", "2i", 0.0363, 0.1344, 0.2849], ["S", "2i", 0.0747, 0.5069, 0.1284], ["S", "2i", 0.1547, 0.8464, 0.9587], ["S", "2i", 0.1739, 0.3904, 0.408], ["S", "2i", 0.1962, 0.7069, 0.456], ["S", "2i", 0.2062, 0.2066, 0.9434], ["S", "2i", 0.3591, 0.999, 0.4155], ["S", "2i", 0.3679, 0.9133, 0.1431], ["S", "2i", 0.3809, 0.7335, 0.6552], ["S", "2i", 0.4006, 0.2339, 0.1472], ["S", "2i", 0.4164, 0.5551, 0.1672], ["S", "2i", 0.4126, 0.3674, 0.612]], "relaxed_in": "r²SCAN+rVV10", "starting_structure": "a measured one from the Crystallography Open Database"}, "values": {"curie_temperature_K": null, "mean_field_temperature_K": null, "curie_weiss_temperature_K": 46, "model_keeps_the_order": true, "magnon_bandwidth_meV": null, "mean_spins_with_what_they_induce_μB": {"V1": 2.0, "V2": 2.0}, "chief_couplings": [{"pair": "V1–V1", "distance_Å": 3.73, "neighbours": 1, "spins": "parallel", "J_meV": 12.4}, {"pair": "V2–V2", "distance_Å": 3.73, "neighbours": 1, "spins": "parallel", "J_meV": 12.7}, {"pair": "V1–V2", "distance_Å": 5.39, "neighbours": 1, "spins": "opposed", "J_meV": -0.5}]}, "ground_state": {"method": "r²SCAN+rVV10", "program": "dft", "energy_above_hull_meV_per_atom": 0, "magnetic_order": "ferrimagnetic"}, "notes_on_the_results": {"notes": ["They are fitted to E = −Σ J e·e over pairs of unit vectors, so a positive J favours parallel spins. There are 6 couplings, out to 6.9 Å, which take in those of longer bonds. Of the couplings, 3 are too small to tell from none, and taken as none. The fit misses the energies by 0.32 meV per spin, where those energies span 13 meV per spin. So large a misfit could hide weak couplings that matter, so the results are rough.", "All of one atom's couplings add up to: V1 +12.9, V2 +13.2 meV. In such a sum each counts as positive where it favours this order. In the model, parallel spins lie 0.51 meV per spin above this order, with the structure held.", "In the model this order is stable against every small turn, so no spiral, canting or other order lies lower.", "In a classical Monte Carlo (UppASD) it is disordered even at a twenty-fifth of the 50 K of mean field, so no ordering temperature or magnons are given. Its couplings of over a twentieth of the strongest join the spins only into small groups.", "The remaining notes are on the crystal's structure and ground state.", "Its opposed V moments are equal, as in an antiferromagnet, and it counts as ferrimagnetic only because no symmetry relates their sites."]}, "run_times": {"this_property": ["r²SCAN+rVV10 single point, 12 runs (spin-polarised): from 26 s to 98 s (both of those: 38 atoms, 36 k-points) on 16 vCPUs (AMD EPYC), summing to 11 min.", "UppASD, classical Heisenberg Monte Carlo temperature scan with the model's ground state and spin waves (4 spins and 4 couplings per cell, supercells of some thousands of spins): 4 s on 16 vCPUs (Intel Xeon).", "Together these used 3.0 vCPU-hours."]}}